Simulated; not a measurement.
{"formula": "C6H16F4N2Si", "space_group": "P2_1", "property": "refractive index and optical absorption", "method": {"name": "r²SCAN+rVV10 by independent particles, moved to HSE06's gap, without excitons, local fields, phonons or spin–orbit coupling", "program": "dft", "known_error": "In our tests on three crystals of molecules or rare-gas atoms the refractive index was 6 to 9% too high, partly because their relaxed cells are denser than the measured ones."}, "notes": ["The onsets rest on HSE06's gap, which is too narrow in such crystals, and leave out excitons, which lower a real edge and so take back much of that error, or reverse it. In our two tests, that gap lay 0.3 and 0.4 eV above the measured edge of absorption.", "Coordinates of k are in the reciprocal axes of the conventional cell.", "The remaining notes are on the crystal's structure and ground state.", "In a crystal of molecules, the gap in r²SCAN+rVV10 was typically 35 to 45% narrower than by G₀W₀ in our tests."], "structure": {"cell": {"a": 6.218, "b": 10.468, "c": 7.549, "beta": 112.62}, "sites": [["N", "2a", 0.1997, 0, 0.1039], ["N", "2a", 0.2629, 0.1415, 0.4304], ["H", "2a", 0.0212, 0.3791, 0.8157], ["H", "2a", 0.0271, 0.0127, 0.4795], ["H", "2a", 0.0432, 0.0895, 0.8343], ["H", "2a", 0.0357, 0.2986, 0.3251], ["H", "2a", 0.0877, 0.6003, 0.7344], ["H", "2a", 0.1094, 0.4531, 0.1307], ["H", "2a", 0.1202, 0.6011, 0.0195], ["H", "2a", 0.0923, 0.2562, 0.5659], ["H", "2a", 0.2068, 0.8165, 0.9905], ["H", "2a", 0.2728, 0.8863, 0.3495], ["H", "2a", 0.31, 0.3365, 0.5079], ["H", "2a", 0.3578, 0.9359, 0.9164], ["H", "2a", 0.3582, 0.1155, 0.7288], ["H", "2a", 0.4097, 0.657, 0.3419], ["H", "2a", 0.4822, 0.8732, 0.1518], ["H", "2a", 0.4756, -0.0004, 0.618], ["Si", "2a", 0.415, 0.1489, 0.2334], ["C", "2a", 0.0112, 0.5385, 0.0642], ["C", "2a", 0.0661, 0.0492, 0.3596], ["C", "2a", 0.1274, 0.9426, 0.2531], ["C", "2a", 0.1697, 0.2669, 0.4588], ["C", "2a", 0.3201, 0.8997, 0.0363], ["C", "2a", 0.4329, 0.0999, 0.6213], ["F", "2a", 0.2026, 0.2479, 0.1082], ["F", "2a", 0.4036, 0.5369, 0.6372], ["F", "2a", 0.4158, 0.766, 0.6409], ["F", "2a", 0.478, 0.6449, 0.9358]], "relaxed_in": "r²SCAN+rVV10", "starting_structure": "a measured one from the Crystallography Open Database"}, "values": {"refractive_index_at_long_wavelengths": 1.52, "electronic_permittivity": 2.32, "refractive_index_at_589_nm": 1.53, "refractive_index_at_589_nm_by_polarisation": {"nearly perpendicular to the bc plane": 1.53, "along b": 1.53, "at 7° from c": 1.54}, "birefringence_at_long_wavelengths": 0.01, "birefringence_at_589_nm": 0.011, "abbe_number": 86, "onset_of_direct_absorption_at_1_per_μm_eV": 8.55, "onset_above_band_gap_eV": 0.3, "onset_of_direct_absorption_at_10_per_μm_eV": 8.97, "direct_absorption_at_589_nm_per_μm": 0, "efficiency_of_an_ideal_solar_cell_0.5_μm_thick_by_direct_absorption_percent": 0.0}, "ground_state": {"method": "r²SCAN+rVV10", "program": "dft", "energy_above_hull_meV_per_atom": 116, "magnetic_order": "none"}, "notes_on_the_results": {"notes": ["Every transition is moved up by 1.12 eV, which makes the least direct gap 8.41 eV, as in HSE06. The band gap in HSE06 is 8.25 eV, and without phonons nothing is absorbed between the two.", "The transition across r²SCAN+rVV10's least direct gap, at a point near k = (0.04, 0, −0.07), is weak: its Kane energy 2|p|²/m is 0.04 eV, as a mean over polarisations. The first transition at that point whose mean Kane energy is 1 eV or more lies 1.51 eV higher.", "Some polarisation reaches 1 per μm at 8.52 eV, and at 8.65 eV all of them do, a spread of 0.13 eV. The first polarisation lies at 24° from a and the last at 51° from a, 75° apart.", "Up to 15 eV, the mean ε₂, smoothed by 0.1 eV, has a peak of 2.9 at 12.3 eV.", "The remaining notes are on the crystal's structure and ground state.", "Its volume ends 5% smaller than in the measured structure from which it began. The calculation leaves out thermal and zero-point expansion."]}, "run_times": {"this_property": ["HSE06 single point with band energies (58 atoms, 12 k-points, bands at 7 k-points): 23 s on 16 vCPUs (AMD EPYC).", "r²SCAN+rVV10 single point with independent-particle optics (58 atoms, 40 k-points, 218 bands, k·p interpolation between the k-points): 34 s on 16 vCPUs (AMD EPYC).", "r²SCAN+rVV10 single point with independent-particle optics (58 atoms, 40 k-points, 1 k-point for the optics, 98 empty bands): 49 s on 16 vCPUs (Intel Xeon).", "Together these used 28 vCPU-minutes."]}}